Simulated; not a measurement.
{"formula": "Na3AcBi2Te6", "space_group": "C2/m", "property": "Bader charges", "method": {"name": "r²SCAN+rVV10, with Bader's analysis of the density", "program": "our DFT code", "known_error": "In our tests on over 100 crystals, our DFT code's and VASP's mean charges of an element differed by 0.01 e in the median, and by about 0.3 e at most, in perchlorates, where our DFT code's match a calculation with all the electrons."}, "notes": ["A Bader charge is not an oxidation state: in a salt it's usually smaller, and in an alloy it also counts how the atoms share the space.", "Our own script averages the atoms' charges, and gives any maximum of the density on a bond between two like atoms of a non-metal or metalloid to those atoms.", "The values leave out spin–orbit coupling.", "The remaining notes are on the crystal's structure and ground state.", "Without spin–orbit coupling, the gap in r²SCAN+rVV10 of a compound of Pb, Bi or Po can be far wider than the real one, as it is in PbTe and Bi₂Te₃.", "With spin–orbit coupling a gap in r²SCAN+rVV10 is usually too narrow, so it needn't be nearer the real one than the gap without."], "values": {"mean_charges_e": {"Na": 0.85, "Bi": 0.89, "Ac": 1.91, "Te": -1.04}, "mean_basin_volumes_Å3": {"Na": 10.4, "Bi": 26.5, "Ac": 27.3, "Te": 48.7}}, "structure": {"cell": {"a": 7.882, "b": 13.666, "c": 7.95, "beta": 109.37}, "sites": [["Na", "2a", 0, 0, 0], ["Na", "4g", 0, 0.3355, 0], ["Bi", "4h", 0, 0.1676, 0.5], ["Ac", "2d", 0, 0.5, 0.5], ["Te", "4i", 0.2332, 0, 0.7462], ["Te", "8j", 0.2439, 0.175, 0.2556]], "relaxed_in": "r²SCAN+rVV10", "starting_structure": "a calculated one from the Alexandria database"}, "ground_state": {"method": "r²SCAN+rVV10", "program": "our DFT code", "energy_above_hull_meV_per_atom": 8, "magnetic_order": "none"}, "run_times": {"this_property": ["Our DFT code, r²SCAN+rVV10 single point with Bader charges (12 atoms, 96 k-points): 39 s on 16 vCPUs (Intel Xeon)."]}}